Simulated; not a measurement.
{"formula": "TiZn13", "space_group": "C2/m", "property": "electric field gradients and quadrupole couplings", "method": {"name": "r²SCAN", "program": "dft", "known_error": "In our tests on 74 crystals, 83 quadrupole couplings of various elements lay typically 10% from the measured ones, and within 25% four times in five, though small ones can be far off."}, "notes": ["The gradients are for atoms at rest. Vzz is the tensor's principal value of largest size. A coupling is the size of eQVzz/h, for the isotope's tabulated quadrupole moment Q (Stone, IAEA, INDC(NDS)-0833, 2021). A site's number counts its element's sites in the structure's order."], "caution": "Some of these results are doubtful; see the notes after them.", "values": {"sites": {"Ti": {"Vzz_1e21_V_per_m2": -2.17, "asymmetry": 0.44, "isotope": "49Ti", "quadrupole_coupling_size_MHz": 12.9, "highest_NQR_line_MHz": 2.72}, "Zn1": {"Vzz_1e21_V_per_m2": -8.83, "asymmetry": 0.41, "Vzz_axis": "towards a neighbouring Ti", "isotope": "67Zn", "quadrupole_coupling_size_MHz": 26.0, "highest_NQR_line_MHz": 7.57}, "Zn2": {"Vzz_1e21_V_per_m2": -4.4, "asymmetry": 0.26, "Vzz_axis": "towards a neighbouring Ti", "isotope": "67Zn", "quadrupole_coupling_size_MHz": 13.0, "highest_NQR_line_MHz": 3.85}, "Zn3": {"Vzz_1e21_V_per_m2": -3.09, "asymmetry": 0.65, "Vzz_axis": "towards a neighbouring Zn", "isotope": "67Zn", "quadrupole_coupling_size_MHz": 9.11, "highest_NQR_line_MHz": 2.55}, "Zn4": {"Vzz_1e21_V_per_m2": -5.25, "asymmetry": 0.21, "Vzz_axis": "at 25° to its shortest bond (to Zn)", "isotope": "67Zn", "quadrupole_coupling_size_MHz": 15.5, "highest_NQR_line_MHz": 4.6}, "Zn5": {"Vzz_1e21_V_per_m2": -5.71, "asymmetry": 0.53, "Vzz_axis": "towards a neighbouring Ti", "isotope": "67Zn", "quadrupole_coupling_size_MHz": 16.8, "highest_NQR_line_MHz": 4.81}}}, "structure": {"cell": {"a": 10.772, "b": 7.426, "c": 5.353, "beta": 99.97}, "sites": [["Ti", "2a", 0, 0, 0], ["Zn", "2c", 0, 0, 0.5], ["Zn", "4i", 0.2202, 0, 0.8443], ["Zn", "4i", 0.3869, 0, 0.5557], ["Zn", "8j", 0.0801, 0.3082, 0.8327], ["Zn", "8j", 0.1767, 0.1809, 0.3067]], "relaxed_in": "r²SCAN", "starting_structure": "a calculated one, made by putting other elements into a structure from the Materials Project or the Crystallography Open Database and relaxing it with the learned potential PET-OMat"}, "ground_state": {"method": "r²SCAN", "program": "dft", "energy_above_hull_meV_per_atom": 66, "magnetic_order": "none"}, "notes_on_the_results": {"notes": ["At Ti, a coarser mesh of k-points may change the gradient by up to a quarter, or by 0.04 × 10²¹ V/m² where it is small."]}, "run_times": {"this_property": ["r²SCAN single point with electric field gradients, 2 runs (14 atoms): 17 s (432 k-points) and 38 s (972 k-points) on 16 vCPUs (AMD EPYC)."]}}